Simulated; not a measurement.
{"formula": "Sm(IO3)3", "space_group": "P2_1/c", "property": "relaxed structure and formation energy", "method": {"name": "r²SCAN", "program": "our DFT code", "known_error": "On compounds of trivalent lanthanides with 4f in the core in our tests, it missed measured volumes by 1.5% and five formation enthalpies by 0.1 eV per atom on average. Its competing phases and elements may have used any of our builds. Put on one zero, their energies agreed within 0.13 meV per atom in nine of ten, but about one magnetic run in fifty ended in another state."}, "notes": ["The values with spin–orbit coupling rest on a further run, with no atom moved. All the others leave it out. In our tests on six compounds, our DFT code and VASP differed by 0.01 eV per atom on average in the coupling's effect on the formation energy.", "The hull is built from a list of measured and predicted phases of these elements, in the same method. Most of those were relaxed by a learned potential and then loosely by DFT, which in a few left the potential's cell as it was.", "A label such as I1 counts that element's sites, in the structure's order.", "The formation energy is relative to rhombohedral Sm, solid I₂ and O₂ molecules.", "The relaxed crystal is itself among the listed phases, one from the Materials Project.", "Sm is calculated as trivalent, with its 4f electrons held in the core, so their moment and levels are left out. Its PAW file is pslibrary's, regenerated with an added f projector that was set by agreement with VASP.", "Holding 4f in the core leaves false steps in formation energy from one lanthanide to the next. In our tests against measurement, and relative to La₂O₃, the sesquioxides in plain r²SCAN are bound too weakly by 0.4 eV for each Pr, 0.25 for Nd and 0.1 for Sm, and too strongly by up to 0.1 for Tb to Er and 0.2 for Tm. Gd's and Lu's, with 4f in the valence, are 0.15 and 0.2 too weak on that scale. The steps are smaller in alloys. The energy above the hull mostly cancels these steps. A frozen 4f shell overstates the lanthanides' contraction. In our r²SCAN tests against measured cells, insulators' volumes were typically 2% too large with Pr or Nd and 1 to 2% too small with Dy to Tm, against 0.5% too large with Y, La or Lu. Sm's empty 4f level may really lie below the conduction band, and narrow the gap.", "The gap in r²SCAN is usually too narrow, unless a real 4f level lies inside it.", "Its values with spin–orbit coupling are our DFT code's without it, plus the changes that VASP finds in r²SCAN, since our DFT code can't add it with our PAW files that hold 4f electrons in the core."], "values": {"formation_energy_eV_per_atom": -1.05, "energy_above_hull_meV_per_atom": 6, "band_gap_eV": 4.06, "gap_is_direct": false, "least_direct_gap_eV": 4.11, "density_g_per_cm3": 5.44, "volume_Å3_per_atom": 15.85, "magnetic_order_without_4f_moments": "none", "formation_energy_with_spin_orbit_eV_per_atom": -1.038, "band_gap_with_spin_orbit_eV": 4.02, "least_direct_gap_with_spin_orbit_eV": 4.07, "dimensions_of_bonding": 3, "is_polar": false, "nearest_neighbours_Å": {"I–O": 1.79, "Sm–O": 2.31}, "neighbours": {"Sm": "8 O at 2.31 to 2.55 Å", "I1, I2 and I3": "3 O at 1.79 to 1.82 Å [IO₃ trigonal pyramid]", "O1, O2, O3, O4, O5, O6, O7 and O9": "1 I at 1.79 to 1.82 Å and 1 Sm at 2.31 to 2.55 Å", "O8": "1 I at 1.81 Å"}, "lowest_mixture_of_other_formulas": [{"formula": "I2O5", "space_group": "P2_1/c", "share_of_atoms": 0.682, "formation_energy_eV_per_atom": -0.221, "structure_is_from": "the Materials Project"}, {"formula": "Sm3IO8", "space_group": "P2_1/c", "share_of_atoms": 0.308, "formation_energy_eV_per_atom": -2.622, "structure_is_by_analogy": true}, {"formula": "I2", "share_of_atoms": 0.01}], "energy_above_that_mixture_meV_per_atom": -92}, "measured": ["Measured on Sm(IO3)3 (phase not stated): density 5.58 g/cm³ (calculated X-ray density).", "Measured on Sm(IO3)3 (phase not stated): formation enthalpy -330 kcal/mol (298 K)."], "structure": {"cell": {"a": 7.205, "b": 8.596, "c": 13.499, "beta": 99.6}, "sites": [["Sm", "4e", 0.1736, 0.2433, 0.1444], ["I", "4e", 0.1692, 0.7061, 0.112], ["I", "4e", 0.2681, 0.0223, 0.8904], ["I", "4e", 0.3282, 0.544, 0.8578], ["O", "4e", 0.0224, 0.5232, 0.3873], ["O", "4e", 0.0283, 0.1691, 0.4864], ["O", "4e", 0.1478, 0.6919, 0.825], ["O", "4e", 0.1586, 0.5274, 0.1824], ["O", "4e", 0.233, 0.2086, 0.8256], ["O", "4e", 0.3207, 0.0792, 0.0205], ["O", "4e", 0.338, 0.0285, 0.2327], ["O", "4e", 0.3627, 0.6641, 0.0466], ["O", "4e", 0.4745, 0.1727, 0.6354]], "relaxed_in": "r²SCAN", "before_relaxation": {"source": "a calculated one from the Materials Project", "space_group": "P2_1/c", "cell": {"a": 7.191, "b": 8.532, "c": 13.448, "beta": 99.94}, "sites": [["Sm", "4e", 0.1756, 0.2431, 0.1442], ["I", "4e", 0.1732, 0.7089, 0.1132], ["I", "4e", 0.2692, 0.0195, 0.8901], ["I", "4e", 0.3282, 0.5424, 0.8595], ["O", "4e", 0.0216, 0.5217, 0.3852], ["O", "4e", 0.0267, 0.1713, 0.4848], ["O", "4e", 0.1463, 0.69, 0.8254], ["O", "4e", 0.1635, 0.529, 0.1837], ["O", "4e", 0.2387, 0.2084, 0.8266], ["O", "4e", 0.3199, 0.0738, 0.0215], ["O", "4e", 0.3414, 0.0281, 0.2338], ["O", "4e", 0.3636, 0.664, 0.0462], ["O", "4e", 0.4755, 0.1735, 0.6321]]}}, "notes_on_the_results": {"notes": ["DFT reaches this structure both by itself and after a learned potential has taken the relaxation's first steps. No distortion of lower symmetry was looked for, except any that an order of spins or orbitals brings, so the crystal may be unstable against one.", "Through its 8 O, Sm shares corners with 8 I. Through its 3 O, I1 shares corners with 2 Sm. Through their 3 O, I2 and I3 each share corners with 3 Sm.", "The crystal lies 6 meV per atom above another structure of this formula, one built by analogy with a form of PrI₃O₉, in space group P2_1/c too but with its atoms arranged differently. That structure has a formation energy of −1.056 eV per atom and 15.3 Å³ per atom, and is listed with 52 atoms in its primitive cell. On its own mesh of k-points, that structure's gap is 3.9 eV in r²SCAN.", "No moments survive from a start with parallel spins.", "The band gap is indirect, from the zone-boundary point k = (0.5, 0, 0) to a point near k = (0.36, 0.4, −0.22). The least direct gap lies at the zone-boundary point k = (0.5, 0, 0). Here k is in the reciprocal axes of the conventional cell.", "In VASP's r²SCAN, the gap with spin–orbit coupling is 3.99 eV, against 4.04 eV without it."]}, "run_times": {"relaxation_and_ground_state": ["The learned potential PET-OMat, first guess at the structure, which DFT may not use (52 atoms): 14 s on 4 vCPUs (AMD EPYC).", "Our DFT code, r²SCAN single point, 3 runs (52 atoms): from 39 s (12 k-points, spin-polarised) to 59 s (48 k-points) on 4 vCPUs (Intel Xeon), summing to 2.5 min.", "Our DFT code, r²SCAN relaxation, 2 runs (52 atoms, 12 k-points): 41 s (6 steps) and 67 s (9 steps) on 4 vCPUs (Intel Xeon 6975P-C).", "Our DFT code, r²SCAN single point with band energies (52 atoms, 18 k-points, bands at 81 k-points): 4 s on one H100 GPU.", "Our DFT code, r²SCAN single point with band energies (52 atoms, 18 k-points, bands at 44 k-points): 46 s on 16 vCPUs (Intel Xeon)."]}}